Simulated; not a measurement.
{"formula": "Mn3Fe3(PO4)4", "space_group": "P2_1", "property": "magnetic ground state among collinear orders", "method": {"name": "r²SCAN+U (U = 1.7 eV on Mn and 2.5 eV on Fe)", "program": "dft", "known_error": "On oxides and halides with a U in our tests, it told rightly whether a magnet has a net moment or is an antiferromagnet in 158 of 184, missed measured ordered moments by 0.3 μB on average, and gave an order to 10 of 11 that really have none. Its competing phases and elements may have used any of our builds. Put on one zero, their energies agreed within 0.13 meV per atom in nine of ten, but about one magnetic run in fifty ended in another state."}, "notes": ["The moments are spins alone, and a site's is that within a sphere whose radius is about 0.4 of its atom's shortest bond.", "A label such as Mn1 counts that element's sites, in the structure's order.", "In our tests on oxides, the gap in r²SCAN with a U missed measured ones by 0.5 eV on average, and was about as often too wide as too narrow."], "caution": "Some of these results are doubtful; see the notes after them.", "values": {"magnetic_order": "ferrimagnetic", "kind_of_order_is_decided_in_this_method": false, "net_moment_μB_per_formula_unit": 1.0, "magnetisation_T": 0.038, "site_moments_μB": {"Mn1": 4.07, "Mn2": -4.17, "Mn3": 4.08, "Fe1": -3.39, "Fe2": -3.41, "Fe3": 3.43, "O3": -0.04, "O14": -0.04, "O16": 0.05}, "list_of_orders": [{"order": "spins opposed in none of the Fe1–Mn2 pairs at 3.24 Å, none of the Fe2–Fe3 pairs at 3.36 Å, none at 3.38 Å, all of the Fe2–Mn1 pairs at 3.47 Å and all of the Fe2–Mn2 pairs at 3.98 Å", "energy_meV_per_magnetic_atom": -8.2}, {"order": "spins opposed in none of the Fe1–Mn2 pairs at 3.24 Å, all of the Fe2–Fe3 pairs at 3.36 Å, all at 3.38 Å, all of the Fe2–Mn1 pairs at 3.47 Å and all of the Fe2–Mn2 pairs at 3.98 Å", "energy_meV_per_magnetic_atom": -8.1}, {"order": "the ground state's order (spins opposed in none of the Fe1–Mn2 pairs at 3.24 Å, all of the Fe2–Fe3 pairs at 3.36 Å, all at 3.38 Å, all of the Fe2–Mn1 pairs at 3.47 Å and none of the Fe2–Mn2 pairs at 3.98 Å)", "energy_meV_per_magnetic_atom": -8.0}, {"order": "spins opposed in all of the Fe1–Mn2 pairs at 3.24 Å, none of the Fe2–Fe3 pairs at 3.36 Å, none at 3.38 Å, all of the Fe2–Mn1 pairs at 3.47 Å and none of the Fe2–Mn2 pairs at 3.98 Å", "energy_meV_per_magnetic_atom": -7.4}, {"order": "Fe opposed to Mn (spins opposed in all of the Fe1–Mn2 pairs at 3.24 Å, none of the Fe2–Fe3 pairs at 3.36 Å, none at 3.38 Å, all of the Fe2–Mn1 pairs at 3.47 Å and all of the Fe2–Mn2 pairs at 3.98 Å)", "energy_meV_per_magnetic_atom": -4.5}, {"order": "parallel spins", "energy_meV_per_magnetic_atom": 0}]}, "structure": {"cell": {"a": 6.271, "b": 11.28, "c": 8.862, "beta": 99.65}, "sites": [["Mn", "2a", 0.0794, 0, 0.2219], ["Mn", "2a", 0.3964, 0.5359, 0.5631], ["Mn", "2a", 0.4144, 0.8394, 0.7708], ["Fe", "2a", 0.123, 0.3056, 0.4257], ["Fe", "2a", 0.1307, 0.6157, 0.1351], ["Fe", "2a", 0.3711, 0.2248, 0.863], ["P", "2a", 0.0569, 0.3354, 0.103], ["P", "2a", 0.1389, 0.0572, 0.5908], ["P", "2a", 0.3623, 0.7822, 0.4065], ["P", "2a", 0.445, 0.5067, 0.8943], ["O", "2a", 0.0119, 0.4612, 0.0343], ["O", "2a", 0.0763, 0.2466, 0.9754], ["O", "2a", 0.0715, 0.4827, 0.4324], ["O", "2a", 0.1259, 0.1404, 0.7277], ["O", "2a", 0.1155, 0.7961, 0.8031], ["O", "2a", 0.1419, 0.13, 0.4428], ["O", "2a", 0.1597, 0.8567, 0.3629], ["O", "2a", 0.2381, 0.508, 0.7733], ["O", "2a", 0.2647, 0.3373, 0.2246], ["O", "2a", 0.3465, 0.9842, 0.6229], ["O", "2a", 0.3556, 0.7171, 0.5593], ["O", "2a", 0.3808, 0.0484, 0.1971], ["O", "2a", 0.3757, 0.6903, 0.2781], ["O", "2a", 0.4231, 0.3526, 0.5761], ["O", "2a", 0.4262, 0.5935, 0.0249], ["O", "2a", 0.4901, 0.3799, 0.9608]], "relaxed_in": "r²SCAN+U (U = 1.7 eV on Mn and 2.5 eV on Fe)", "starting_structure": "a calculated one from the Materials Project"}, "ground_state": {"method": "r²SCAN+U", "program": "dft", "energy_above_hull_meV_per_atom": 11}, "notes_on_the_results": {"notes": ["By their coarse meshes of k-points, the list's energies can be several meV off.", "The magnetic order is undecided, since the lowest states are too close to rank with confidence. One of them has opposed spins and no net moment, and the values are for another. Spins are parallel out to 3.24 Å, and opposed in all of the Fe2–Fe3 pairs at 3.36 Å and in all at 3.38 Å.", "No state is clearly lower than this one, of those found from 53 collinear starts. The list's distances and energies, per Mn or Fe atom, are from rougher runs with fewer k-points, on the structure relaxed from parallel spins. With the full k-points, and relaxed only where that promised a gain, this state lies 8.0 meV per Mn or Fe atom below parallel spins. Relaxing this order promised next to no gain, so its structure is the one to which the parallel start relaxed. The order that is lowest in the list has no final run to set against this one, so the pattern of the opposed spins is in doubt. The list leaves out further states, from −7.9 up.", "The electrons with a U may settle in several states, and this is the lowest that a search found in this cell."]}}